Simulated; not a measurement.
{"material": "amorphous Al₇₅Mg₂₅ oxide", "family": "silicate glasses and oxynitrides", "design": {"base": "Al", "second": "Mg", "second_percent": 25, "third": null, "third_percent": 0, "fourth": null, "fourth_percent": 0, "nitrogen": 0}, "nominal_atomic_percent": {"Al": 31.58, "Mg": 10.53, "O": 57.89}, "method": "One cell of this glass, which learned potentials quenched from the melt and DFT then relaxed. One cell's values scatter about the glass's. Springs kept the hot anions from pairing. So fast a quench leaves more disorder than a real glass has, and the composition may really crystallise or unmix. VASP then calculated the cells in r²SCAN+rVV10 at one k-point, without spin. A cell counts as relaxed if no force is over 0.15 eV/Å. A learned potential proposes how the ions follow a strain or a field, and directions in which it slides are pinned. That can leave one cell's modulus a fifth too high. The moduli are Voigt's averages, an upper bound. Neighbours are counted within 1.32 times the cation's usual distance to its three nearest anions, and their means are over the cations. The mean bond length averages each kind of bond's median. The formation energy is from the elements' crystals and molecules, whose runs had their own cutoff and k-meshes, with no correction. The electrons' responses are plain r²SCAN's. The spectrum is of independent electrons on a finer mesh, with the empty bands raised by HSE06's shift. Tauc's line is fitted where α is 30,000 to 200,000 per cm, and no gap is given where it ends well below the cells' lowest transitions. The index is at 633 nm, from ε∞ in a finite field, with that spectrum's dispersion.", "check_against_measurements": {"summary": "Against measurements on dense films and bulk glasses of oxides and oxynitrides, this method's mean error, and its root-mean-square error in a change, were: density 1% low and 5% (45 cases); Young's modulus 18% low and 21% (29 cases); index 1% high and 3% (34 cases); dielectric constant κ 3% low and 37% (76 cases); Tauc gap 13% low and 23% (31 cases, and 1 with no value). Over amorphous materials of all sorts, they were 1% high and 2% for 50 bond lengths, and 1% high and 13% for 53 coordination numbers. No formation energy or thermal conductivity was compared.", "properties": {"density": {"bar": "met", "least_change_taken_as_resolved": "12%"}, "Young's modulus": {"bar": "missed, with an error in a change of 21% (23% among films), against a bar of 11% and 64% for predicting no change", "least_change_taken_as_resolved": "26%"}, "refractive index": {"bar": "missed, with an error in a change of 4.1% among films, against a bar of 3.5% and 19% for predicting no change", "least_change_taken_as_resolved": "7%"}, "dielectric constant κ": {"bar": "missed, with an error in a change of 37% (45% among films), against a bar of 15% and 90% for predicting no change", "least_change_taken_as_resolved": "45%"}, "Tauc gap": {"bar": "missed, with an error in a change of 23%, against a bar of 9% and 39% for predicting no change", "least_change_taken_as_resolved": "26%"}, "mean bond length": {"bar": "missed, with an error in a change of 2.7% among films, against a bar of 2% and 22% for predicting no change", "least_change_taken_as_resolved": "4%"}, "mean coordination number": {"bar": "missed, with an error in a change of 13% (15% among films), against a bar of 10% and 69% for predicting no change", "least_change_taken_as_resolved": "17%"}}}, "atoms_in_the_cell": {"Al": 32, "Mg": 10, "O": 58}, "density_g_per_cm3": 3.002, "youngs_modulus_gpa": 129.519, "mean_coordination": 4.476, "mean_bond_length_angstrom": 1.846, "formation_energy_ev_per_atom": -3.156, "static_dielectric_constant": 8.577, "refractive_index": 1.653, "tauc_gap_ev": 5.232, "bulk_modulus_gpa": 88.799, "shear_modulus_gpa": 51.523, "electronic_dielectric_constant": 2.69, "hse06_gap_between_levels_at_gamma_ev": 5.182, "failures": [], "structure_from_the_learned_potential": {"cubic_cell_side_angstrom": 10.405, "positions_angstrom": {"Al": [[6.309, 5.643, 9.142], [8.325, 5.87, 2.08], [8.779, 1.68, 2.992], [6.79, 8.295, 9.68], [4.955, 4.674, 0.695], [2.19, 0.642, 9.339], [9.298, 4.261, 4.661], [7.465, 9.409, 5.652], [1.778, 8.806, 0.895], [6.659, 3.836, 2.749], [4.524, 2.904, 5.218], [10.341, 9.265, 5.808], [2.834, 8.547, 3.766], [2.247, 0.86, 5.061], [9.962, 2.313, 8.869], [1.598, 5.785, 7.906], [1.22, 3.018, 3.304], [6.24, 4.919, 5.925], [2.565, 5.514, 1.601], [1.135, 6.579, 4.845], [0.846, 0.474, 2.236], [7.122, 0.784, 9.424], [4.135, 5.659, 4.121], [5.124, 10.134, 4.211], [5.835, 7.515, 6.723], [4.856, 9.573, 1.371], [5.691, 1.656, 1.654], [9.592, 1.611, 6.026], [2.007, 3.845, 6.074], [8.346, 9.092, 3.124], [2.288, 3.482, 9.541], [0.21, 6.8, 10.395]], "Mg": [[5.65, 7.062, 1.963], [10.22, 3.928, 1.179], [6.763, 1.768, 6.315], [3.925, 7.635, 9.465], [8.38, 6.842, 4.852], [8.967, 7.194, 7.92], [4.809, 10.062, 7.61], [1.868, 8.586, 7.407], [4.972, 2.733, 8.49], [9.787, 9.832, 9.147]], "O": [[10.314, 2.265, 2.279], [5.861, 4.019, 9.642], [2.282, 4.138, 7.899], [9.598, 5.77, 0.942], [5.743, 4.124, 4.256], [5.825, 0.674, 0.241], [8.537, 1.75, 9.689], [0.583, 0.886, 8.643], [7.625, 7.772, 6.467], [1.447, 4.4, 2.319], [3.326, 4.268, 4.871], [6.964, 9.823, 3.921], [1.335, 8.268, 5.398], [6.004, 5.863, 7.452], [5.322, 6.457, 5.219], [6.263, 8.585, 0.922], [6.043, 1.13, 8.043], [7.942, 7.385, 2.872], [7.86, 9.583, 9.23], [0.183, 8.55, 0.006], [0.123, 6.183, 8.754], [2.898, 2.196, 5.969], [2.954, 9.943, 8.194], [5.126, 6.35, 10.302], [9.399, 0.016, 2.576], [5.542, 3.396, 6.642], [4.197, 5.663, 2.309], [9.08, 8.78, 4.737], [1.338, 5.557, 6.209], [5.145, 3.275, 1.781], [2.638, 6.741, 3.927], [7.989, 5.029, 5.612], [4.779, 0.492, 2.548], [8.282, 0.411, 6.344], [10.225, 8.732, 7.474], [5.358, 1.369, 4.978], [0.612, 3.454, 4.896], [7.667, 6.786, 9.361], [4.522, 8.507, 3.013], [6.681, 5.324, 1.691], [2.701, 7.06, 8.149], [3.253, 2.05, 9.356], [0.554, 0.508, 5.592], [10.025, 5.974, 4.274], [1.564, 9.181, 2.655], [5.64, 9.239, 5.96], [3.5, 8.953, 0.431], [1.94, 1.426, 3.398], [3.155, 4.55, 0.212], [9.657, 2.822, 7.232], [8.743, 2.363, 4.65], [7.246, 2.132, 2.358], [8.52, 4.325, 2.986], [5.482, 8.33, 8.399], [1.798, 6.896, 0.857], [0.578, 3.342, 9.916], [3.323, 9.91, 4.826], [1.561, 0.28, 0.619]]}}, "structure_relaxed_by_dft": {"cubic_cell_side_angstrom": 10.401, "positions_angstrom": {"Al": [[6.317, 5.651, 9.149], [8.32, 5.86, 2.064], [8.773, 1.674, 2.99], [6.811, 8.321, 9.681], [4.957, 4.681, 0.702], [2.175, 0.649, 9.337], [9.291, 4.259, 4.67], [7.463, 9.406, 5.644], [1.784, 8.796, 0.889], [6.653, 3.834, 2.752], [4.518, 2.9, 5.216], [10.336, 9.247, 5.79], [2.832, 8.537, 3.764], [2.243, 0.85, 5.066], [9.944, 2.328, 8.873], [1.625, 5.779, 7.898], [1.225, 3.012, 3.303], [6.232, 4.924, 5.933], [2.563, 5.511, 1.614], [1.14, 6.568, 4.831], [0.843, 0.465, 2.233], [7.121, 0.829, 9.441], [4.144, 5.642, 4.117], [5.116, 10.125, 4.212], [5.833, 7.52, 6.726], [4.862, 9.573, 1.375], [5.679, 1.659, 1.663], [9.59, 1.608, 6.029], [2.006, 3.837, 6.068], [8.334, 9.085, 3.111], [2.296, 3.487, 9.541], [0.214, 6.785, 10.385]], "Mg": [[5.638, 7.063, 1.951], [10.208, 3.91, 1.169], [6.757, 1.773, 6.324], [3.939, 7.635, 9.457], [8.364, 6.835, 4.838], [8.974, 7.141, 7.889], [4.804, 10.072, 7.615], [1.878, 8.585, 7.385], [4.96, 2.746, 8.486], [9.796, 9.791, 9.111]], "O": [[10.309, 2.258, 2.279], [5.858, 4.027, 9.638], [2.306, 4.13, 7.892], [9.597, 5.752, 0.933], [5.735, 4.144, 4.257], [5.822, 0.671, 0.255], [8.49, 1.861, 9.703], [0.553, 0.884, 8.655], [7.623, 7.769, 6.46], [1.444, 4.387, 2.31], [3.317, 4.252, 4.85], [6.95, 9.806, 3.914], [1.34, 8.261, 5.377], [6.006, 5.87, 7.461], [5.306, 6.458, 5.228], [6.276, 8.587, 0.932], [6.036, 1.144, 8.053], [7.945, 7.374, 2.86], [7.872, 9.629, 9.257], [0.201, 8.536, 10.383], [0.141, 6.167, 8.741], [2.892, 2.19, 5.971], [2.946, 9.944, 8.195], [5.134, 6.358, 10.302], [9.394, 0.01, 2.573], [5.526, 3.403, 6.64], [4.2, 5.662, 2.305], [9.066, 8.776, 4.726], [1.364, 5.556, 6.202], [5.137, 3.28, 1.787], [2.643, 6.728, 3.912], [7.983, 5.027, 5.63], [4.767, 0.495, 2.555], [8.273, 0.415, 6.345], [10.219, 8.699, 7.451], [5.352, 1.365, 4.986], [0.609, 3.452, 4.892], [7.679, 6.803, 9.355], [4.521, 8.506, 3.015], [6.674, 5.318, 1.682], [2.72, 7.065, 8.136], [3.249, 2.049, 9.359], [0.55, 0.499, 5.599], [10.015, 5.97, 4.295], [1.563, 9.169, 2.649], [5.635, 9.238, 5.962], [3.509, 8.936, 0.437], [1.927, 1.41, 3.405], [3.157, 4.56, 0.214], [9.655, 2.828, 7.228], [8.747, 2.358, 4.645], [7.234, 2.13, 2.369], [8.505, 4.331, 2.996], [5.498, 8.347, 8.404], [1.793, 6.886, 0.864], [0.59, 3.34, 9.909], [3.319, 9.896, 4.832], [1.565, 0.273, 0.619]]}}, "run_times": ["melt and quench on the learned potential PET-MAD-S 1.6 (with VASP's single points, to correct its pressure), 6 runs (100 to 102 atoms): 4,339 to 8,632 s each on 4 vCPUs (AMD EPYC).", "r²SCAN+rVV10 relaxation in VASP, 6 runs (100 to 102 atoms): 225 to 663 s each on 16 vCPUs (AMD EPYC, Intel Xeon).", "r²SCAN response to a field in VASP, 4 runs (100 to 102 atoms): 568 to 1,089 s each on 16 vCPUs (AMD EPYC, Intel Xeon).", "r²SCAN+rVV10 force constants in VASP, 4 runs (100 to 102 atoms): 424 to 733 s each on 16 vCPUs (AMD EPYC).", "r²SCAN+rVV10 elastic constants in VASP, 6 runs (100 to 102 atoms): 633 to 1,217 s each on 16 vCPUs (AMD EPYC, Intel Xeon).", "HSE06 levels in VASP, 4 runs (100 to 102 atoms): 80 to 190 s each on 16 vCPUs (AMD EPYC, Intel Xeon).", "r²SCAN optical spectrum in VASP, 4 runs (100 to 102 atoms): 247 to 512 s each on 16 vCPUs (AMD EPYC, Intel Xeon)."]}